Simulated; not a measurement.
{"formula": "BaGa2B2O7", "space_group": "Cmcm", "property": "lattice thermal conductivity", "of": {"temperature_K": 300}, "method": {"name": "the phonons' Boltzmann equation with three-phonon, four-phonon and isotope scattering, and wave-like tunnelling between branches, on forces from r²SCAN", "program": "The DFT code, phono3py 4.13 and FourPhonon 1.3, with our own scripts for the force constants", "known_error": "In our test of r²SCAN near 300 K on 44 crystals that are bonded in three dimensions, it lay typically 13% above single crystals' measured values and 50% above polycrystals', and one in ten was off by a factor of 2."}, "notes": ["The conductivity is a mean over directions, for the perfect lattice as it is at 0 K, whether or not that survives to this temperature.", "The force constants were fitted to the forces in 58 randomly displaced supercells, with Born charges found by perturbation theory with r²SCAN.", "The strongest bonds set the cubic forces' share, which says little of a loosely held atom.", "The carriers' medians are weighted by the heat that each mode carries, and that of the free path needn't be the product of the other two. These medians follow whichever modes still carry the heat, so more scattering can raise them.", "Branches are counted from the lowest at each wavevector.", "The phonons' mesh has 210 wavevectors, and a listed mode's share of the heat is that of all its equivalent wavevectors together. The modes nearest Γ also stand for the longer waves that the mesh misses, so their shares, and those of the lowest frequencies, depend on the mesh. The four-phonon rates are sampled at random, so the lifetime and share of a mode that is scattered mostly that way can be far off.", "Tunnelling between branches is in the conductivity, and is left out of the shares of the heat and of the medians.", "The grains' walls are taken to scatter every phonon. The values by axis within one grain have the bulk crystal's tunnelling.", "An element's sites are numbered in the order in which the structure lists them.", "Wavevectors q are in the reciprocal axes of the conventional cell.", "The remaining notes are on the crystal's structure and ground state.", "The gap in r²SCAN is typically 20 to 30% too narrow, by our tests."], "structure": {"cell": {"a": 11.707, "b": 8.73, "c": 5.81}, "sites": [["Ba", "4c", 0, 0.195, 0.25], ["Ga", "8g", 0.2085, 0.9191, 0.25], ["B", "8g", 0.1114, 0.6067, 0.25], ["O", "4c", 0, 0.6662, 0.25], ["O", "8e", 0.1336, 0, 0], ["O", "8g", 0.1336, 0.4531, 0.25], ["O", "8g", 0.1989, 0.7082, 0.25]], "relaxed_in": "r²SCAN", "starting_structure": "a measured one from the Crystallography Open Database"}, "values": {"conductivity_W_per_m_K": 3.9, "conductivity_by_axis_W_per_m_K": {"a": 3.1, "b": 3.9, "c": 4.6}, "isotopically_pure_conductivity_W_per_m_K": 3.9, "conductivity_in_100_nm_grains_W_per_m_K": 2.9, "conductivity_by_axis_within_one_100_nm_grain_W_per_m_K": {"a": 2.3, "b": 2.8, "c": 3.6}, "frequency_below_which_heat_is_carried_in_100_nm_grains_cm-1": {"50%": 70, "90%": 242}, "percent_of_heat_by_the_lowest_three_branches_in_100_nm_grains": 53, "lattice_thermal_diffusivity_mm2_per_s": 1.8, "isochoric_heat_capacity_MJ_per_m3_K": 2.21, "heat_carriers": {"median_free_path_nm": 26, "median_speed_km_per_s": 2.7, "median_lifetime_ps": 9.0, "percent_of_heat_capacity_that_carries_half_the_heat": 1.0}, "frequency_below_which_heat_is_carried_cm-1": {"50%": 56, "90%": 205}, "percent_of_heat_by_frequency_cm-1": {"0 to 50": 42, "50 to 100": 34, "100 to 150": 9, "150 to 200": 4, "200 to 250": 4, "250 to 300": 2, "over 300": 4}, "percent_of_heat_by_branch": {"1": 21, "2": 26, "3": 17, "4": 5, "5": 2, "6": 1, "7 to 72": 28}, "modes_that_carry_the_most_heat": [{"branch": 2, "at": "q = (0, 1/5, 0)", "equivalent_wavevectors": 2, "frequency_cm-1": 29, "speed_km_per_s": 3.6, "lifetime_ps": 46, "percent_of_heat": 3.5}, {"branch": 3, "at": "q = (0, 0, 1/7)", "equivalent_wavevectors": 2, "frequency_cm-1": 41, "speed_km_per_s": 4.5, "lifetime_ps": 26, "percent_of_heat": 3.4}, {"branch": 2, "at": "q = (1/3, 1/5, 0)", "equivalent_wavevectors": 4, "frequency_cm-1": 36, "speed_km_per_s": 2.8, "lifetime_ps": 34, "percent_of_heat": 3.2}, {"branch": 1, "at": "q = (0, 1/5, 1/7)", "equivalent_wavevectors": 4, "frequency_cm-1": 33, "speed_km_per_s": 3.3, "lifetime_ps": 26, "percent_of_heat": 3.2}, {"branch": 3, "at": "q = (0, 1/5, 1/7)", "equivalent_wavevectors": 4, "frequency_cm-1": 56, "speed_km_per_s": 4.7, "lifetime_ps": 13, "percent_of_heat": 3.1}, {"branch": 2, "at": "q = (1/3, 1/5, 1/7)", "equivalent_wavevectors": 8, "frequency_cm-1": 43, "speed_km_per_s": 3.2, "lifetime_ps": 14, "percent_of_heat": 3.0}, {"branch": 2, "at": "q = (0, 1/5, 1/7)", "equivalent_wavevectors": 4, "frequency_cm-1": 37, "speed_km_per_s": 3.2, "lifetime_ps": 25, "percent_of_heat": 2.8}, {"branch": 3, "at": "q = (1/3, 0, 1/7)", "equivalent_wavevectors": 4, "frequency_cm-1": 57, "speed_km_per_s": 4.0, "lifetime_ps": 12, "percent_of_heat": 2.4}], "heat_capacity_weighted_anharmonic_linewidth_percent_of_frequency": 2.4, "cubic_forces_at_classical_thermal_displacements_percent_of_harmonic": 15, "four_phonon_percent_of_heat_carrying_phonons_scattering": 17, "tunnelling_percent_of_conductivity": 8}, "ground_state": {"method": "r²SCAN", "program": "dft", "energy_above_hull_meV_per_atom": 0, "magnetic_order": "none"}, "notes_on_the_results": {"notes": ["The conductivity would be 28% higher without four-phonon scattering, and unchanged in the relaxation-time approximation.", "Our own correction for the longest sound waves, which phono3py's mesh samples poorly, gives 15% of the conductivity.", "Tunnelling isn't calculated again for the mean values without four-phonon scattering, with one isotope of each element and in grains, but is held at 0.31 W/(m K).", "By the fitted force constants, the lowest optical mode at Γ is 58 cm⁻¹, moving the atoms mostly along c, with 67% of its kinetic energy on Ga and 33% on O (16% on O4 and 12% on O2); and the lowest mode of the waves that double the cell, at q = (1/2, 1/2, 0), is 38 cm⁻¹, moving the atoms mostly along c, with 42% of its kinetic energy on Ba, 37% on Ga and 18% on O. Under 40 cm⁻¹ the fit can be off by tens of cm⁻¹, and can hide a weak instability.", "A separate calculation of its harmonic spectrum, by frozen waves, found no imaginary mode at its own wavevectors."]}, "run_times": {"this_property": ["Drawing of randomly displaced supercells: 3 s on 4 vCPUs (AMD EPYC).", "r²SCAN single point, 56 runs: from 11 s (96 atoms, 2 k-points) to 3.2 min (120 atoms, 4 k-points) on 4 vCPUs, summing to 37 min.", "r²SCAN single point, 4 runs: from 7 s (120 atoms, 2 k-points) to 58 s (120 atoms, 2×2×2 k-mesh) on 16 vCPUs, summing to 1.7 min.", "r²SCAN single point, 2 runs (120 atoms, 2×2×2 k-mesh): 3 s each on one H100 GPU.", "r²SCAN DFPT permittivity and Born charges with their ground state (24 atoms, 36 k-points, further k-points of its own for the field's response): 26 s on 4 vCPUs (AMD EPYC 9R45).", "phono3py and FourPhonon, phonon Boltzmann transport with three-phonon scattering and randomly sampled four-phonon processes, after a fit of force constants to given forces (24 atoms, 210 three-phonon q-points): 4.7 min on 16 vCPUs (AMD EPYC).", "Together these used 4.2 vCPU-hours and 6 s of an H100."]}}